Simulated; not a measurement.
{"formula": "Sc5Co6Al", "space_group": "Cmmm", "property": "relaxed structure and formation energy", "method": {"name": "r²SCAN", "program": "dft", "known_error": "On magnetic metals in our tests, it missed measured formation enthalpies by 0.08 eV per atom and volumes by 2% on average. Its competing phases and elements may have used any of our builds. Put on one zero, their energies agreed within 0.13 meV per atom in nine of ten, but about one magnetic run in fifty ended in another state."}, "notes": ["A learned potential took the relaxation's first steps, and DFT finished it. No distortion of lower symmetry was looked for, except any that an order of spins or orbitals brings, so the crystal may be unstable against one.", "The hull is built from a list of measured and predicted phases of these elements, in the same method. Most of those were relaxed by a learned potential and then loosely by DFT, which in a few left the potential's cell as it was.", "In our tests the cohesive energies of 22 transition metals missed by 0.4 eV per atom on average, and a compound carries its elements' errors in proportion.", "The states at the Fermi level are averaged over about 0.1 eV.", "A label such as Sc1 counts that element's sites, in the structure's order.", "The formation energy is relative to hcp Sc (ferromagnetic in r²SCAN, unlike the real metal; the moments lower that metal by about 40 meV per Sc atom), ferromagnetic fcc Co (lower in r²SCAN than its usual form) and fcc Al.", "Our list of phases has no other structure of this formula, so none was compared.", "r²SCAN puts the magnetic metals Cr, Fe and Co too low in energy beside many of their compounds, so one that has been made can seem unstable, most of all where that element is among its competing phases. In our tests, the formation energies of CoSb, Co₂P, Zr₂Co, HfCo₂, FeGe, FeSi and Cr₃Si lay about 0.1 to 0.2 eV per atom above measured ones, but those of Pt's alloys with Cr or Fe (CrPt₃, FePt, FePt₃ and Fe₃Pt) lay about as far below.", "r²SCAN can give a metal moments that are too large, or that the real one lacks, and can choose the wrong order."], "structure": {"cell": {"a": 4.396, "b": 13.217, "c": 6.087}, "sites": [["Sc", "2a", 0, 0, 0], ["Sc", "4i", 0, 0.3328, 0], ["Sc", "4j", 0, 0.338, 0.5], ["Co", "4l", 0, 0.5, 0.256], ["Co", "8n", 0, 0.1635, 0.2562], ["Al", "2d", 0, 0, 0.5]], "relaxed_in": "r²SCAN", "before_relaxation": {"source": "a calculated one from the Alexandria database", "space_group": "Cmmm", "cell": {"a": 4.342, "b": 13.039, "c": 6.151}, "sites": [["Sc", "2a", 0, 0, 0], ["Sc", "4i", 0, 0.333, 0], ["Sc", "4j", 0, 0.3381, 0.5], ["Co", "4l", 0, 0.5, 0.2558], ["Co", "8n", 0, 0.1637, 0.2556], ["Al", "2d", 0, 0, 0.5]]}}, "values": {"formation_energy_eV_per_atom": -0.312, "energy_above_hull_meV_per_atom": 27, "cohesive_energy_eV_per_atom": 4.65, "band_gap_eV": 0.0, "states_at_fermi_level_per_eV_per_atom": 0.25, "unenhanced_sommerfeld_coefficient_mJ_per_K2_per_mol_of_atoms": 0.59, "density_g_per_cm3": 5.69, "volume_Å3_per_atom": 14.73, "magnetic_order": "antiferromagnetic", "kind_of_order_is_decided_in_this_method": true, "net_moment_μB_per_formula_unit": 0.0, "dimensions_of_bonding": 3, "is_polar": false, "nearest_neighbours_Å": {"Sc–Co": 2.61, "Co–Al": 2.62}, "neighbours": {"Sc1": "8 Co (4 at 2.66 and 4 at 2.69 Å), 2 Al at 3.04 Å and 4 Sc at 3.12 Å", "Sc2": "8 Co (6 at 2.70 and 2 at 2.73 Å) and 6 Sc (2 at 3.04, 2 at 3.10 and 2 at 3.12 Å)", "Sc3": "8 Co (2 at 2.61, 4 at 2.65 and 2 at 2.74 Å), 4 Sc (2 at 3.04 and 2 at 3.20 Å) and 2 Al at 3.07 Å", "Co1": "6 Sc (2 at 2.61, 2 at 2.69 and 2 at 2.70 Å), 2 Al at 2.65 Å and 6 Co (1 at 2.97, 4 at 3.08 and 1 at 3.12 Å)", "Co2": "1 Al at 2.62 Å, 7 Sc at 2.65 to 2.74 Å and 6 Co at 2.97 to 3.17 Å", "Al": "8 Co (4 at 2.62 and 4 at 2.65 Å) and 6 Sc (2 at 3.04 and 4 at 3.07 Å)"}, "lowest_mixture_of_other_formulas": [{"formula": "ScCo", "space_group": "Pm-3m", "share_of_atoms": 0.5, "formation_energy_eV_per_atom": -0.295, "structure_is_from": "the Materials Project"}, {"formula": "Sc2Co3Al", "space_group": "P6_3/mmc", "share_of_atoms": 0.5, "formation_energy_eV_per_atom": -0.382, "structure_is_from": "Alexandria"}], "energy_above_that_mixture_meV_per_atom": 27}, "notes_on_the_results": {"notes": ["The relaxed crystal is itself among the listed phases, one from Alexandria."]}, "run_times": {"relaxation_and_ground_state": ["The learned potential PET-OMat, first guess at the structure, which DFT may not use (12 atoms): 9 s on 4 vCPUs (AMD EPYC).", "r²SCAN single point, 9 runs (12 atoms): from 14 s (192 k-points, light settings) to 46 s (192 k-points, spin-polarised, light settings) on 4 vCPUs (AMD EPYC), summing to 4.8 min.", "r²SCAN single point, 27 runs (spin-polarised): from 13 s to 40 s (both of those: 24 atoms, 96 k-points, light settings) on 16 vCPUs (AMD EPYC), summing to 12 min.", "r²SCAN relaxation, 3 runs (spin-polarised, 5 steps): from 33 s (12 atoms, 216 k-points) to 65 s (24 atoms, 120 k-points) on 16 vCPUs (AMD EPYC), summing to 2.3 min.", "r²SCAN single point (12 atoms, 192 k-points, spin-polarised, light settings): 91 s on 4 vCPUs (AMD EPYC).", "r²SCAN single point, 3 runs (24 atoms, 96 k-points, spin-polarised, light settings): 53 s to 1.7 min each on 16 vCPUs (AMD EPYC), summing to 3.8 min.", "r²SCAN single point with band energies (12 atoms, 480 k-points, bands at 204 k-points, spin-polarised): 60 s on 16 vCPUs (AMD EPYC).", "Together these used 5.4 vCPU-hours."]}}